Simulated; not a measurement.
{"series": "In through sheets with a divacancy", "what_changes": "the sheet", "about": "These values are gathered from the members' own records, and the series may have further members that aren't given here. A pair of members is compared in the methods that have both. The methods disagree on it if two put it in opposite orders, each by more than any stated margin, and it's otherwise too close to tell if one is within that margin. Signs are counted likewise. A percentage is null where the mean size is within the margin. Agreement between methods doesn't show that they're right.", "quantities": [{"quantity": "the barrier for one neutral atom to pass through, from where it lands on the upper face (0 where it falls into the opening; a low one can hide a deep trap, as it leaves out the energy to get away), in eV", "methods_and_checks": ["Plane-wave PAW DFT in our DFT code, on a neutral, free-standing sheet. r²SCAN+rVV10 (in TaS₂ and NbS₂, rev-vdW-DF2) relaxed the minima and paths, which the learned potential PET-MAD-S 1.6 proposed, and the other functionals are single points at its structures. The barriers are unchecked, as we found no measured one for a metal's passage through a known opening. Against related measurements, mostly on supported sheets or bulk crystals, r²SCAN+rVV10 missed two of our marks. Taking a top under the free atom's energy plus 0.3 eV as passable, it gave 4 of 5 reported outcomes (3 of them inferred with DFT's help), but not the only one that was blocked, Au at bilayer silica. For K on graphene it gave a binding 46% (0.46 eV) stronger, and a height just over 7% lower, than those on graphite, against marks of 25% and 7%. It met our marks on 6 bond lengths in graphene's holes (1.2% off on average; 4 are EXAFS fits of N-doped carbon powders) and on adatoms' sites and magnetism (5 of 6 right, but not Co's site). The search can miss a lower path or minimum. A second one, with other random starts and twice the effort, moved 5 of 58 random cases' barriers by over 0.1 eV: one down by 0.4 eV (53%), and four up by 8 to 14%. Another learned potential led DFT to a barrier over 0.1 eV lower in 2 of 27 (by 4 to 5%), and to such a deeper minimum in 1 of 28 (by 7% of its binding). Cells about twice as large moved 10 barriers by 0.05 eV on average (1.5% of their mean, but 45% of the smallest), and their binding energies by up to 7%, though the cases that depend most on the k-mesh weren't among them. In 4 cases VASP, on the same structures, differed by up to 0.02 eV in the barrier (at most 8%) and up to 0.13 eV in the binding energy (29% of that one)."], "members": [{"member": "graphene", "note": "A trap lies on the path, out of which the atom has to climb about 1.0 eV in r²SCAN+rVV10, more than the barrier from above. In r²SCAN+rVV10 the opening holds the atom 1.5 eV more tightly than the perfect sheet does, so getting away costs more than passing.", "r²SCAN+rVV10": 0.5, "HSE06+rVV10": 0.83, "rev-vdW-DF2": 0.9, "RPBE": 1.2}, {"member": "monolayer h-BN", "note": "In r²SCAN+rVV10 the opening holds the atom 4.8 eV more tightly than the perfect sheet does, so getting away costs more than passing.", "r²SCAN+rVV10": 0.43, "HSE06+rVV10": 0.39, "rev-vdW-DF2": 0.51, "RPBE": 0.66}], "agreement": {"margin": 0.1, "all methods": {"on_each_member's_sign": {"agree": 2, "disagree": 0}, "on_each_pair's_order": {"agree": 0, "disagree": 0, "too_close_to_tell": 1}}, "HSE06+rVV10 against r²SCAN+rVV10": {"on_each_member's_sign": {"agree": 2, "disagree": 0}, "on_each_pair's_order": {"agree": 0, "disagree": 0, "too_close_to_tell": 1}, "mean_difference": 0.145, "mean_absolute_difference_as_percent_of_the_mean_size": 39.8, "mean_absolute_difference_in_changes_between_members_as_percent_of_their_mean_size": null}, "rev-vdW-DF2 against r²SCAN+rVV10": {"on_each_member's_sign": {"agree": 2, "disagree": 0}, "on_each_pair's_order": {"agree": 0, "disagree": 0, "too_close_to_tell": 1}, "mean_difference": 0.24, "mean_absolute_difference_as_percent_of_the_mean_size": 51.6, "mean_absolute_difference_in_changes_between_members_as_percent_of_their_mean_size": null}, "RPBE against r²SCAN+rVV10": {"on_each_member's_sign": {"agree": 2, "disagree": 0}, "on_each_pair's_order": {"agree": 0, "disagree": 0, "too_close_to_tell": 1}, "mean_difference": 0.465, "mean_absolute_difference_as_percent_of_the_mean_size": 100.0, "mean_absolute_difference_in_changes_between_members_as_percent_of_their_mean_size": null}}}, {"quantity": "the atom's binding energy in the deepest minimum that was found at the opening with the sheet's atoms in their places, from the free atom (positive where it binds), in eV", "methods_and_checks": ["Plane-wave PAW DFT in our DFT code, on a neutral, free-standing sheet. r²SCAN+rVV10 (in TaS₂ and NbS₂, rev-vdW-DF2) relaxed the minima and paths, which the learned potential PET-MAD-S 1.6 proposed, and the other functionals are single points at its structures. The barriers are unchecked, as we found no measured one for a metal's passage through a known opening. Against related measurements, mostly on supported sheets or bulk crystals, r²SCAN+rVV10 missed two of our marks. Taking a top under the free atom's energy plus 0.3 eV as passable, it gave 4 of 5 reported outcomes (3 of them inferred with DFT's help), but not the only one that was blocked, Au at bilayer silica. For K on graphene it gave a binding 46% (0.46 eV) stronger, and a height just over 7% lower, than those on graphite, against marks of 25% and 7%. It met our marks on 6 bond lengths in graphene's holes (1.2% off on average; 4 are EXAFS fits of N-doped carbon powders) and on adatoms' sites and magnetism (5 of 6 right, but not Co's site). The search can miss a lower path or minimum. A second one, with other random starts and twice the effort, moved 5 of 58 random cases' barriers by over 0.1 eV: one down by 0.4 eV (53%), and four up by 8 to 14%. Another learned potential led DFT to a barrier over 0.1 eV lower in 2 of 27 (by 4 to 5%), and to such a deeper minimum in 1 of 28 (by 7% of its binding). Cells about twice as large moved 10 barriers by 0.05 eV on average (1.5% of their mean, but 45% of the smallest), and their binding energies by up to 7%, though the cases that depend most on the k-mesh weren't among them. In 4 cases VASP, on the same structures, differed by up to 0.02 eV in the barrier (at most 8%) and up to 0.13 eV in the binding energy (29% of that one)."], "members": [{"member": "graphene", "r²SCAN+rVV10": 2.47, "HSE06+rVV10": 2.49, "rev-vdW-DF2": 1.72, "RPBE": 0.71}, {"member": "monolayer h-BN", "r²SCAN+rVV10": 5.09, "HSE06+rVV10": 5.2, "rev-vdW-DF2": 4.64, "RPBE": 3.96}], "agreement": {"margin": 0.1, "all methods": {"on_each_member's_sign": {"agree": 2, "disagree": 0}, "on_each_pair's_order": {"agree": 1, "disagree": 0}}, "HSE06+rVV10 against r²SCAN+rVV10": {"on_each_member's_sign": {"agree": 2, "disagree": 0}, "on_each_pair's_order": {"agree": 1, "disagree": 0}, "mean_difference": 0.065, "mean_absolute_difference_as_percent_of_the_mean_size": 1.7, "mean_absolute_difference_in_changes_between_members_as_percent_of_their_mean_size": 3.4}, "rev-vdW-DF2 against r²SCAN+rVV10": {"on_each_member's_sign": {"agree": 2, "disagree": 0}, "on_each_pair's_order": {"agree": 1, "disagree": 0}, "mean_difference": -0.6, "mean_absolute_difference_as_percent_of_the_mean_size": 15.9, "mean_absolute_difference_in_changes_between_members_as_percent_of_their_mean_size": 11.5}, "RPBE against r²SCAN+rVV10": {"on_each_member's_sign": {"agree": 2, "disagree": 0}, "on_each_pair's_order": {"agree": 1, "disagree": 0}, "mean_difference": -1.45, "mean_absolute_difference_as_percent_of_the_mean_size": 38.2, "mean_absolute_difference_in_changes_between_members_as_percent_of_their_mean_size": 24.0}}}]}